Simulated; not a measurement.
{"formula": "HgCdS2", "space_group": "Pmn2_1", "property": "self-trapping of a carrier as a small polaron", "of": {"carrier": "hole"}, "method": {"name": "r²SCAN+rVV10 supercell at one k-point, searched from several distortions in PBEsol, with the carrier's self-interaction avoided by taking its energy from an orbital of the distorted, neutral cell and its forces from a run with a twentieth of it", "program": "VASP 6.6.1, with our DFT code for the permittivities", "known_error": "In 34 cases in oxides and halides, of which only three were free holes, it agreed with measurement on whether a carrier traps itself."}, "notes": ["The values leave out spin–orbit coupling.", "The remaining notes are on the crystal's structure and ground state.", "Without spin–orbit coupling, a narrow gap in r²SCAN+rVV10 of a compound of Sb, Te, Hg or Tl can be too wide as well as too narrow."], "caution": "Some of these results are doubtful; see the notes after them.", "structure": {"cell": {"a": 4.162, "b": 7.18, "c": 6.78}, "sites": [["Hg", "2a", 0, 0.0849, 0], ["Cd", "2a", 0, 0.4174, 0.4981], ["S", "2a", 0, 0.0846, 0.6222], ["S", "2a", 0, 0.4207, 0.1242]], "relaxed_in": "r²SCAN+rVV10", "starting_structure": "a calculated one from the Alexandria database"}, "values": {"trapping_energy_eV": 0.0}, "ground_state": {"method": "r²SCAN+rVV10", "program": "our DFT code", "energy_above_hull_meV_per_atom": 25, "magnetic_order": "none"}, "notes_on_the_results": {"notes": ["The supercell has 48 atoms, and its images lie 9.9 Å apart. In that cell, at one mean-value k-point, away from Γ, VASP relaxed three starting distortions with PBEsol, in which none bound the hole, and then the likeliest of them with r²SCAN+rVV10. In r²SCAN+rVV10, at that k-point, the undistorted cell's highest filled orbital is 73% on S, 18% on Hg and 8% on Cd, counting only what lies within spheres about the atoms.", "No self-trapped hole was found. From the likeliest starting structure it spread too far to count as localised in both functionals, even when the forces that it exerts on the atoms were artificially increased. So the trapping energy is given as 0. A large polaron, wider than the cell, isn't ruled out.", "A starting distortion around a single atom was calculated for S and Hg, and for no other element. The valence-band top is mixed with Hg's 5d levels, which r²SCAN+rVV10 puts too high. That favours a free hole, so a hole that would trap itself may have been missed."]}, "run_times": {"this_property": ["Our DFT code, r²SCAN single point, 2 runs (8 atoms): 9 s (54 k-points) and 19 s (180 k-points) on 4 vCPUs (AMD EPYC).", "Our DFT code, r²SCAN single point with band energies (8 atoms, 128 k-points, bands at 142 k-points): 17 s on 16 vCPUs (AMD EPYC).", "Our DFT code, r²SCAN single point with band energies (8 atoms, 128 k-points, bands at 4 k-points): 17 s on 4 vCPUs (AMD EPYC).", "Our DFT code, r²SCAN DFPT Γ-point phonons, permittivity and Born charges with their ground state (8 atoms, 180 k-points, further k-points of its own for the field's response): 65 s on 16 vCPUs (AMD EPYC)."]}}